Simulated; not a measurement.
{"formula": "Ba4LaTi5O15", "space_group": "C2/m", "property": "plasma frequency and Fermi velocity", "method": {"name": "r²SCAN+U (U = 1.4 eV on Ti)", "program": "The DFT code and BoltzTraP2 26.3.1", "known_error": "In our tests on 28 metals, its plasma frequencies missed the measured ones by 13% in the median and were mostly too high, most of all in the magnets Fe and FeSn, at 1.7 and 2.6 times the measured."}, "notes": ["BoltzTraP2 interpolated the bands from 216 irreducible k-points. The sums over the Fermi surface are at 300 K, without spin–orbit coupling. The plasma frequency is Drude's, unscreened. All electrons are taken to have one mean free path λ, which isn't calculated. Correlations that make electrons heavier are left out.", "These figures depend on the U, and this method can leave a real Mott insulator metallic.", "These are the figures of the magnetic order that is given, and can change much with that order.", "The remaining notes are on the crystal's structure and ground state.", "r²SCAN+U can choose the wrong magnetic order, or give one to a crystal that really has none."], "caution": "The crystal's structure or ground state is in some doubt; see the notes after the results.", "structure": {"cell": {"a": 16.888, "b": 5.644, "c": 6.898, "beta": 105.68}, "sites": [["Ba", "4i", 0.2003, 0, 0.8004], ["Ba", "4i", 0.3997, 0, 0.5968], ["La", "2a", 0, 0, 0], ["Ti", "2c", 0, 0, 0.5], ["Ti", "4i", 0.1998, 0, 0.3015], ["Ti", "4i", 0.4002, 0, 0.0977], ["O", "2b", 0, 0.5, 0], ["O", "4f", 0.25, 0.25, 0.5], ["O", "4i", 0.098, 0, 0.3948], ["O", "4i", 0.2993, 0, 0.1953], ["O", "8j", 0.0481, 0.2445, 0.7075], ["O", "8j", 0.1445, 0.2445, 0.0985]], "relaxed_in": "r²SCAN+U (U = 1.4 eV on Ti)", "starting_structure": "a guess, made by putting other elements into another crystal's structure, and relaxing or resizing it with learned potentials"}, "values": {"plasma_frequency_eV": 1.81, "rms_fermi_velocity_1e5_m_per_s": 3.44, "resistivity_times_mean_free_path_1e-16_ohm_m2": 54.3, "lowest_plasma_frequency_eV": 1.59, "highest_plasma_frequency_eV": 1.95, "resistivity_times_mean_free_path_along_best_axis_1e-16_ohm_m2": 47.3, "resistivity_times_mean_free_path_along_worst_axis_1e-16_ohm_m2": 67.7, "spin_polarisation_of_current_percent": 98}, "ground_state": {"method": "r²SCAN+U", "program": "dft", "energy_above_hull_meV_per_atom": 0, "magnetic_order": "ferromagnetic"}, "notes_on_the_results": {"notes": ["The plasma frequency is 1.95 eV along b, 1.86 at 16° from a and 1.59 at 16° from the normal to the ab plane, with a root mean square of 1.81.", "The resistivity times λ is 47.3 × 10⁻¹⁶ Ω m² along b, 51.7 at 15° from a and 67.7 at 15° from the normal to the ab plane, with a harmonic mean of 54.3.", "The mean plasma frequency is 1.80 eV for the majority spin and 0.17 eV for the minority spin, which add in squares. In these sums the two spins have 0.13 and 0.01 states per eV and atom, with root-mean-square velocities of 3.53 and 1.35 × 10⁵ m/s. With one relaxation time, the current's spin polarisation is 98%, in favour of the majority spin.", "The remaining notes are on the crystal's structure and ground state.", "The ground state's Fermi level lies about 0.4 eV above a gap of about 2.4 eV, with 1 electron between them for every 25 atoms. A functional without exact exchange, or a high symmetry, can spread out a carrier that the real crystal traps.", "The crystal comes out as a metal with its U, which suits insulators: a U favours moments, and an order of charges or orbitals that would open a gap can be missed."]}, "run_times": {"this_property": ["r²SCAN+U single point with band energies, 3 runs (25 atoms, 315 k-points, spin-polarised): from 49 s (bands at 72 k-points) to 92 s (bands at 320 k-points) on 16 vCPUs (AMD EPYC), summing to 3.4 min.", "BoltzTraP2, band interpolation and Boltzmann transport, 2 runs (25 atoms, 10 bands): 3 s (72 irreducible k-points) and 3 s (216 irreducible k-points) on 4 vCPUs (AMD EPYC).", "Together these used 55 vCPU-minutes."]}}